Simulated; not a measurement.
{"series": "Ions by the loss of Me from MMe3(tBu), in the gas", "what_changes": "the central atom, M", "about": "These values are gathered from the members' own records, and the series may have further members that aren't given here. A pair of members is compared in the methods that have both. The methods disagree on it if two put it in opposite orders, each by more than any stated margin, and it's otherwise too close to tell if one is within that margin. Signs are counted likewise. A percentage is null where the mean size is within the margin. Agreement between methods doesn't show that they're right.", "quantities": [{"quantity": "the threshold at 0 K of dissociative attachment, with the electron on what is lost, in eV", "methods_and_checks": ["A threshold is the least energy that an electron has to bring for the parts at rest, with no barrier or resonance calculated, and a negative one means that the step gives out energy. Single points in PySCF, in a triple-zeta basis with diffuse functions (quadruple zeta for CCSD(T)), on ωB97X-D3(BJ) structures, with a shared spin–orbit shift and, unless the value is vertical, zero-point energy. A member may never have been made. Each ion has the lowest form that any start reached. Other isomers weren't searched for, and may lie lower. Thresholds of attachment aren't checked against measurements."], "members": [{"member": "e⁻ + SiMe3(tBu) → SiMe2(tBu) + CH3⁻", "ωB97M-V": 3.98, "PBE0-D3(BJ)": 3.85, "r²SCAN-D4": 3.74, "B2GP-PLYP-D3(BJ)": 3.89, "CCSD(T)": 3.88}, {"member": "e⁻ + GeMe3(tBu) → GeMe2(tBu) + CH3⁻", "ωB97M-V": 3.39, "PBE0-D3(BJ)": 3.4, "r²SCAN-D4": 3.28, "B2GP-PLYP-D3(BJ)": 3.44}, {"member": "e⁻ + SnMe3(tBu) → SnMe2(tBu) + CH3⁻", "ωB97M-V": 2.93, "PBE0-D3(BJ)": 2.95, "r²SCAN-D4": 2.79, "B2GP-PLYP-D3(BJ)": 2.96}], "agreement": {"margin": 0.05, "all methods": {"on_each_member's_sign": {"agree": 3, "disagree": 0}, "on_each_pair's_order": {"agree": 3, "disagree": 0}}, "PBE0-D3(BJ) against ωB97M-V": {"on_each_member's_sign": {"agree": 3, "disagree": 0}, "on_each_pair's_order": {"agree": 3, "disagree": 0}, "mean_difference": -0.0333, "mean_absolute_difference_as_percent_of_the_mean_size": 1.6, "mean_absolute_difference_in_changes_between_members_as_percent_of_their_mean_size": 14.3}, "r²SCAN-D4 against ωB97M-V": {"on_each_member's_sign": {"agree": 3, "disagree": 0}, "on_each_pair's_order": {"agree": 3, "disagree": 0}, "mean_difference": -0.163, "mean_absolute_difference_as_percent_of_the_mean_size": 4.8, "mean_absolute_difference_in_changes_between_members_as_percent_of_their_mean_size": 12.4}, "B2GP-PLYP-D3(BJ) against ωB97M-V": {"on_each_member's_sign": {"agree": 3, "disagree": 0}, "on_each_pair's_order": {"agree": 3, "disagree": 0}, "mean_difference": -0.00333, "mean_absolute_difference_as_percent_of_the_mean_size": 1.7, "mean_absolute_difference_in_changes_between_members_as_percent_of_their_mean_size": 13.3}}}, {"quantity": "the threshold at 0 K of dissociative ionisation, in eV", "methods_and_checks": ["A threshold is the least energy that an electron has to bring for the parts at rest, with no barrier or resonance calculated, and a negative one means that the step gives out energy. Single points in PySCF, in a triple-zeta basis with diffuse functions (quadruple zeta for CCSD(T)), on ωB97X-D3(BJ) structures, with a shared spin–orbit shift and, unless the value is vertical, zero-point energy. A member may never have been made. Each ion has the lowest form that any start reached. Other isomers weren't searched for, and may lie lower. The check that follows covers only the members that are marked as within it. On 16 measured thresholds of dissociative ionisation (of halomethanes, three hydrides and three carbonyls), ωB97M-V is off by a mean of 0.25 eV (2.1%), which passes the limit of 3% that was set beforehand, as do its trends."], "members": [{"member": "e⁻ + SiMe3(tBu) → SiMe2(tBu)⁺ + CH3 + 2 e⁻", "ωB97M-V": 9.93, "PBE0-D3(BJ)": 9.86, "r²SCAN-D4": 9.74, "B2GP-PLYP-D3(BJ)": 9.86, "CCSD(T)": 10.05}, {"member": "e⁻ + GeMe3(tBu) → GeMe2(tBu)⁺ + CH3 + 2 e⁻", "ωB97M-V": 9.53, "PBE0-D3(BJ)": 9.43, "r²SCAN-D4": 9.34, "B2GP-PLYP-D3(BJ)": 9.48}, {"member": "e⁻ + SnMe3(tBu) → SnMe2(tBu)⁺ + CH3 + 2 e⁻", "ωB97M-V": 9.15, "PBE0-D3(BJ)": 9.01, "r²SCAN-D4": 8.9, "B2GP-PLYP-D3(BJ)": 9.05}], "agreement": {"margin": 0.05, "all methods": {"on_each_member's_sign": {"agree": 3, "disagree": 0}, "on_each_pair's_order": {"agree": 3, "disagree": 0}}, "PBE0-D3(BJ) against ωB97M-V": {"on_each_member's_sign": {"agree": 3, "disagree": 0}, "on_each_pair's_order": {"agree": 3, "disagree": 0}, "mean_difference": -0.103, "mean_absolute_difference_as_percent_of_the_mean_size": 1.1, "mean_absolute_difference_in_changes_between_members_as_percent_of_their_mean_size": 9.0}, "r²SCAN-D4 against ωB97M-V": {"on_each_member's_sign": {"agree": 3, "disagree": 0}, "on_each_pair's_order": {"agree": 3, "disagree": 0}, "mean_difference": -0.21, "mean_absolute_difference_as_percent_of_the_mean_size": 2.2, "mean_absolute_difference_in_changes_between_members_as_percent_of_their_mean_size": 7.7}, "B2GP-PLYP-D3(BJ) against ωB97M-V": {"on_each_member's_sign": {"agree": 3, "disagree": 0}, "on_each_pair's_order": {"agree": 3, "disagree": 0}, "mean_difference": -0.0733, "mean_absolute_difference_as_percent_of_the_mean_size": 0.8, "mean_absolute_difference_in_changes_between_members_as_percent_of_their_mean_size": 6.4}}}, {"quantity": "the threshold at 0 K of dissociative attachment, with the electron on what remains, in eV", "methods_and_checks": ["A threshold is the least energy that an electron has to bring for the parts at rest, with no barrier or resonance calculated, and a negative one means that the step gives out energy. Single points in PySCF, in a triple-zeta basis with diffuse functions (quadruple zeta for CCSD(T)), on ωB97X-D3(BJ) structures, with a shared spin–orbit shift and, unless the value is vertical, zero-point energy. A member may never have been made. Each ion has the lowest form that any start reached. Other isomers weren't searched for, and may lie lower. Thresholds of attachment aren't checked against measurements."], "members": [{"member": "e⁻ + SiMe3(tBu) → SiMe2(tBu)⁻ + CH3", "ωB97M-V": 2.97, "PBE0-D3(BJ)": 2.94, "r²SCAN-D4": 2.79, "B2GP-PLYP-D3(BJ)": 2.94, "CCSD(T)": 2.88}, {"member": "e⁻ + GeMe3(tBu) → GeMe2(tBu)⁻ + CH3", "ωB97M-V": 2.1, "PBE0-D3(BJ)": 2.12, "r²SCAN-D4": 1.9, "B2GP-PLYP-D3(BJ)": 2.12}, {"member": "e⁻ + SnMe3(tBu) → SnMe2(tBu)⁻ + CH3", "ωB97M-V": 1.31, "PBE0-D3(BJ)": 1.3, "r²SCAN-D4": 1.05, "B2GP-PLYP-D3(BJ)": 1.24}], "agreement": {"margin": 0.05, "all methods": {"on_each_member's_sign": {"agree": 3, "disagree": 0}, "on_each_pair's_order": {"agree": 3, "disagree": 0}}, "PBE0-D3(BJ) against ωB97M-V": {"on_each_member's_sign": {"agree": 3, "disagree": 0}, "on_each_pair's_order": {"agree": 3, "disagree": 0}, "mean_difference": -0.00667, "mean_absolute_difference_as_percent_of_the_mean_size": 0.9, "mean_absolute_difference_in_changes_between_members_as_percent_of_their_mean_size": 3.0}, "r²SCAN-D4 against ωB97M-V": {"on_each_member's_sign": {"agree": 3, "disagree": 0}, "on_each_pair's_order": {"agree": 3, "disagree": 0}, "mean_difference": -0.213, "mean_absolute_difference_as_percent_of_the_mean_size": 10.0, "mean_absolute_difference_in_changes_between_members_as_percent_of_their_mean_size": 4.8}, "B2GP-PLYP-D3(BJ) against ωB97M-V": {"on_each_member's_sign": {"agree": 3, "disagree": 0}, "on_each_pair's_order": {"agree": 3, "disagree": 0}, "mean_difference": -0.0267, "mean_absolute_difference_as_percent_of_the_mean_size": 1.9, "mean_absolute_difference_in_changes_between_members_as_percent_of_their_mean_size": 5.4}}}]}